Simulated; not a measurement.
{"title": "P (adatom) + As (top layer) → P (top layer) + As (adatom), on Si(001)-2×1, with its top layer of As, with its path", "sort": "an adatom's exchange into the top layer", "process": "epitaxy on Si from the vapour, or its doping, pretreatment or contamination", "equation": "P (adatom) + As (top layer) → P (top layer) + As (adatom)", "surface": "Si(001)-2×1, with its top layer of As: rows of dimers, eight to a cell. It is clean. Before the step it holds one adatom, in the lowest place that was found outside the top layer. The displaced atom ends wherever the lowest path that was found leaves it, which needn't be its own lowest place.", "series": [{"series": "an adatom's exchange into the top layer, as the top layers change (dopant: P; crystal: Si; face: (001)-2×1; cover: none)", "what_changes": "the top layers", "here": "with its top layer of As"}, {"series": "an adatom's exchange into the top layer, as the dopant changes (crystal: Si; face: (001)-2×1; cover: none; top layers: with its top layer of As)", "what_changes": "the dopant", "here": "P"}], "method": {"slab": "The slab has 7 atomic layers, and was built at the bulk's r²SCAN+rVV10 lattice constants. Its lowest two layers are held, as is the underside's ending of H. The top's reconstruction and cover were chosen, and weren't tested against others. For this record DFT relaxed all but the 64 held atoms of the slab's 145 (Si₉₆As₁₆PH₃₂), in a periodic cell of 15.37 by 15.37 Å at 90° (2.36 nm²) that is 25 Å high.", "dft": "Plane-wave PAW DFT in our DFT code, with a cutoff of 510 eV (around which the plane waves fade out), the single k-point (0.25, 0.25), Gaussian smearing of 0.02 eV and a dipole correction. Structures were converged on r²SCAN+rVV10's own forces, to 0.03 eV/Å unless a doubt says otherwise, by our optimiser, in which a learned potential only chooses the next point. Each energy is then a single point with a search for lower electronic states, magnetic ones included. The values in HSE06-D3(BJ), rev-vdW-DF2 and RPBE are such single points on r²SCAN+rVV10's structures, and not those methods' own minima or saddles. RPBE has no dispersion term, so can put a state that dispersion binds, as it does a large adsorbed molecule, far too high.", "search": "Paths were searched with the potential PET-MAD (PET-MAD-S 1.6, learned from r²SCAN without spin), with D3(BJ) added. It relaxed 28 chains of images to 7 given ends, and found 28 paths, repeats included. 5 of the lowest paths were then tried in DFT. The record gives one that runs downhill from the gas if there is one, and otherwise the lowest, preferring those without side reactions. Each saddle has a negative curvature in DFT, and was followed down on both sides. A lower path, or another reaction altogether, may exist.", "zero_point_terms": "They are harmonic, from the vibrations of 5 atoms at and around the reacting bonds, with all the others held. Each is for r²SCAN+rVV10's own states, and needn't suit a method whose value is between others.", "warnings": "The optimiser's points go through the program's interface for dynamics, which can warn of a trajectory's energy whenever the search jumps to an unrelated structure. A real change of electronic state at a given structure shows against its single point, and is then listed as a doubt."}, "known_errors": ["This sort of step hasn't been checked against measurements. Where 17 of our saddles' energies from the gas were set against experiments, mostly for small molecules on silicon and metals, r²SCAN+rVV10 was off by 0.38 eV on average (70% of their mean size), and too low in 16. On the same structures the error was 0.30 eV (55%) in rev-vdW-DF2, 0.28 eV (51%) in RPBE.", "In 94 random steps of this kind, a second search with two to four times the tries found a path more than 0.1 eV lower, or one with no barrier, in 6, where barriers averaged 1.0 eV. Six slower ones hadn't ended, and neither search can find a mechanism that wasn't among its routes.", "On our structures, mostly of non-metals, VASP's single points repeated 133 of r²SCAN+rVV10's barriers to 0.008 eV on average (1% of their mean size), and 159 reaction energies to 0.012 eV (1%). A finer k-mesh moved such values by under 0.01 eV on average (under 1%), and by 0.17 eV at most.", "Energies are electronic ones, extrapolated to no smearing, with no zero-point, thermal or entropy terms and no spin–orbit coupling. They hold for this slab and coverage, and the slab's size wasn't varied for this case."], "reacting_bonds": {"site_and_mechanism": "the P adatom takes a top As atom's place, and pushes it out onto the surface"}, "outcome": "One saddle was found on the path.", "values": [{"quantity": "barrier", "definition": "The energy of the saddle less that of the surface before the step.", "eV": {"r²SCAN+rVV10": 0.85, "HSE06-D3(BJ)": 0.87, "rev-vdW-DF2": 0.71, "RPBE": 0.74}, "agreement": "The slab's 3 methods with dispersion span 0.16 eV, or 19% of r²SCAN+rVV10's value.", "zero_point_term_to_add_eV": {"r²SCAN+rVV10": -0.01}}, {"quantity": "reverse barrier", "definition": "The energy of the saddle less that of the path's end.", "eV": {"r²SCAN+rVV10": 0.09, "HSE06-D3(BJ)": 0.05, "rev-vdW-DF2": 0.06, "RPBE": 0.11}, "agreement": "The slab's 3 methods with dispersion span 0.04 eV.", "zero_point_term_to_add_eV": {"r²SCAN+rVV10": -0.01}}, {"quantity": "reaction energy", "definition": "The energy of the path's end less that of the surface before the step. It's negative where the step releases energy. The product is the minimum in which this path ends, and may not be the lowest.", "eV": {"r²SCAN+rVV10": 0.76, "HSE06-D3(BJ)": 0.82, "rev-vdW-DF2": 0.65, "RPBE": 0.63}, "agreement": "The slab's 3 methods with dispersion agree on the sign, and span 0.17 eV, or 22% of r²SCAN+rVV10's value. RPBE, without dispersion, has the same sign as r²SCAN+rVV10.", "zero_point_term_to_add_eV": {"r²SCAN+rVV10": 0.0}}, {"quantity": "reaction energy to the lowest product found", "definition": "The same equation's energy, to the lowest product of a separate search over sites and conformers, which a learned potential proposed and DFT relaxed. No path to that product was calculated. This case's series take this value. In it As11 is bonded to P145 and As12; P145 is bonded to Si23, Si27 and As11.", "eV": {"r²SCAN+rVV10": -0.25, "HSE06-D3(BJ)": -0.23, "rev-vdW-DF2": -0.25, "RPBE": -0.29}, "agreement": "The slab's 3 methods with dispersion agree on the sign, and span 0.02 eV, or 8% of r²SCAN+rVV10's value. RPBE, without dispersion, has the same sign as r²SCAN+rVV10."}], "rate_constants": {"about": "log₁₀ of rates in s⁻¹ over one saddle at one site, by harmonic transition-state theory. Each takes its method's energies, and r²SCAN+rVV10's quantum vibrations of the atoms that the zero-point terms cover, with those under 50 cm⁻¹ raised to that. The spread is that of the methods with dispersion. It isn't the whole error, since tunnelling, other paths, anharmonic motion and the other atoms' entropy are left out. None is given where a barrier is too low for the theory, or from a molecule that the method binds by under 3kT. They haven't been checked against measurements, and aren't rates of growth or etching.", "tables": [{"of": "From the surface before the step over the saddle.", "rates": [{"celsius": 400, "log10_per_second": {"r²SCAN+rVV10": 6.3, "HSE06-D3(BJ)": 6.1, "rev-vdW-DF2": 7.3, "RPBE": 7.1}, "spread_in_decades": 1.2}, {"celsius": 600, "log10_per_second": {"r²SCAN+rVV10": 7.8, "HSE06-D3(BJ)": 7.6, "rev-vdW-DF2": 8.6, "RPBE": 8.4}, "spread_in_decades": 1.0}, {"celsius": 800, "log10_per_second": {"r²SCAN+rVV10": 8.7, "HSE06-D3(BJ)": 8.6, "rev-vdW-DF2": 9.3, "RPBE": 9.2}, "spread_in_decades": 0.7}, {"celsius": 1000, "log10_per_second": {"r²SCAN+rVV10": 9.3, "HSE06-D3(BJ)": 9.2, "rev-vdW-DF2": 9.9, "RPBE": 9.7}, "spread_in_decades": 0.7}]}, {"of": "Backwards from the path's end over the saddle.", "rates": [{"celsius": 400, "log10_per_second": {"r²SCAN+rVV10": 11.7, "HSE06-D3(BJ)": 12.0, "rev-vdW-DF2": 11.9, "RPBE": 11.5}, "spread_in_decades": 0.3}, {"celsius": 600, "log10_per_second": {"r²SCAN+rVV10": 11.8, "HSE06-D3(BJ)": 12.1, "rev-vdW-DF2": 12.0, "RPBE": 11.7}, "spread_in_decades": 0.3}, {"celsius": 800, "log10_per_second": {"r²SCAN+rVV10": 11.9, "HSE06-D3(BJ)": 12.1, "rev-vdW-DF2": 12.0, "RPBE": 11.8}, "spread_in_decades": 0.2}, {"celsius": 1000, "log10_per_second": {"r²SCAN+rVV10": 12.0, "HSE06-D3(BJ)": 12.1, "rev-vdW-DF2": 12.1, "RPBE": 11.9}, "spread_in_decades": 0.1}]}]}, "states": {"about": "All of these are r²SCAN+rVV10's, unless a key names another method. An atom's number is its place in the cell, and a bonded neighbour is any atom within about 1.3 times the sum of the covalent radii, which at a saddle can be a mere contact. Energies count from the surface before the step, with any arriving gas far away. An imaginary wavenumber is from DFT's curvature along a direction that the optimiser's model gave, so its size is a lower limit. Bader's charges are left out where their basins were doubtful, and on a slab with covalent bonds between like atoms, where their signs can mislead. Löwdin's are on another scale, and are too positive by the electrons that their orbitals miss, as their mean shows. Atoms' moments are Hirshfeld's. A slab's gap and edges are those of the whole thin slab at its k-points, surface states and underside included, so they aren't the material's own. Those points omit Γ, so they can overstate even the slab's gap, and serve only to compare states. The dipole is the whole cell's, and is positive where its positive end is on top.", "in_order": [{"state": "the surface before the step", "is": "a minimum", "energy_eV": 0.0, "bonded_neighbours_Å": {"P145": "As12 2.31, As11 2.32", "As12": "P145 2.31, Si24 2.42, Si28 2.43"}, "loewdin_charges_e": {"P145": 0.01, "As12": -0.05, "mean of all atoms": 0.04}, "moments_muB": {"cell": 1.0, "P145": 0.67}, "gap_eV": {"r²SCAN+rVV10": 1.19, "HSE06-D3(BJ)": 1.62}, "band_edges_from_the_vacuum_eV": {"r²SCAN+rVV10": {"highest_filled": -5.86, "lowest_empty": -4.66}, "HSE06-D3(BJ)": {"highest_filled": -6.07, "lowest_empty": -4.45}}, "dipole_e_Å": -0.69}, {"state": "the path's start", "is": "a minimum", "energy_eV": 0.0}, {"state": "the saddle", "is": "a saddle", "energy_eV": 0.85, "imaginary_wavenumber_per_cm": 77, "bonded_neighbours_Å": {"P145": "As12 2.21, As11 2.54, Si28 2.31, Si24 2.32", "As12": "P145 2.21, Si24 2.82"}, "loewdin_charges_e": {"P145": 0.16, "As12": -0.17, "mean of all atoms": 0.04}, "moments_muB": {"cell": 1.0, "As12": 0.6}, "gap_eV": {"r²SCAN+rVV10": 0.74, "HSE06-D3(BJ)": 1.1}, "dipole_e_Å": -0.69, "other_bonds_since_the_reactants": "Si24–P145 and Si28–P145 formed, and As12–Si28 parted"}, {"state": "the path's end", "is": "a minimum", "energy_eV": 0.76, "bonded_neighbours_Å": {"P145": "As12 2.20, As11 2.66, Si28 2.32, Si24 2.32", "As12": "P145 2.20"}, "loewdin_charges_e": {"P145": 0.15, "As12": -0.15, "mean of all atoms": 0.04}, "moments_muB": {"cell": 1.0, "As12": 0.87}, "gap_eV": {"r²SCAN+rVV10": 0.89, "HSE06-D3(BJ)": 1.27}, "dipole_e_Å": -0.75, "other_bonds_since_the_reactants": "Si24–P145 and Si28–P145 formed, and As12–Si24 and As12–Si28 parted"}]}, "structures": {"about": "Positions in Å of the reacting groups and the atoms that hold them, with the vacuum along +z. The slab is periodic in its plane, so two bonded atoms may be printed a cell apart. The minima and saddles are r²SCAN+rVV10's.", "the path's start": "As11 7.61 7.68 15.20; As12 11.61 7.67 15.20; Si24 11.42 5.74 13.75; Si28 11.44 9.62 13.75; P145 9.61 8.18 16.25", "the saddle": "As11 8.41 7.71 15.18; As12 12.49 6.93 16.10; Si24 11.44 5.73 13.77; Si28 11.36 9.72 13.66; P145 10.92 7.75 14.79", "the path's end": "As11 8.39 7.69 15.19; As12 12.50 7.72 16.49; Si24 11.38 5.72 13.67; Si28 11.38 9.66 13.67; P145 11.03 7.69 14.85"}, "run_times": ["relaxations with the learned potential PET-MAD and D3(BJ), 5 runs (145 atoms): 69 to 274 s each on 8 vCPUs (AMD EPYC).", "r²SCAN+rVV10 relaxation in our DFT code, with the learned potential PET-MAD choosing the steps, 8 runs (145 atoms): 291 to 1,100 s each on 16 vCPUs (AMD EPYC).", "r²SCAN+rVV10 single point in our DFT code, with a search for lower electronic states, 11 runs (145 atoms): 126 to 628 s each on 16 vCPUs (AMD EPYC, Intel Xeon).", "search for the step's paths with the learned potential PET-MAD and D3(BJ) (145 atoms): 4,026 s on 16 vCPUs (AMD EPYC).", "r²SCAN+rVV10 search for saddles and their ends in our DFT code, with the learned potential PET-MAD choosing the steps (145 atoms): 10,163 s on 16 vCPUs (AMD EPYC).", "rev-vdW-DF2 single point in our DFT code, with a search for lower electronic states, 2 runs (145 atoms): 166 to 201 s each on 16 vCPUs (AMD EPYC).", "RPBE single point in our DFT code, with a search for lower electronic states, 2 runs (145 atoms): 153 to 159 s each on 16 vCPUs (AMD EPYC, Intel Xeon).", "HSE06-D3(BJ) single point in our DFT code, with a search for lower electronic states, 2 runs (145 atoms): 22 to 25 s each on one H200.", "rev-vdW-DF2 single points on 2 structures in our DFT code, with a search for lower electronic states (145 atoms): 408 s on 16 vCPUs (Intel Xeon).", "RPBE single points on 2 structures in our DFT code, with a search for lower electronic states (145 atoms): 301 s on 16 vCPUs (AMD EPYC).", "HSE06-D3(BJ) single points on 2 structures in our DFT code, with a search for lower electronic states (145 atoms): 47 s on one H200.", "r²SCAN+rVV10 force constants by finite differences in our DFT code, 3 runs (145 atoms): 1,194 to 1,506 s each on 16 vCPUs (AMD EPYC)."]}